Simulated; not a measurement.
{"formula": "Mg7In", "space_group": "I4/mmm", "property": "orbital make-up of the electronic states", "method": {"name": "r²SCAN, with Löwdin's projections of the states", "program": "our DFT code", "known_error": "In our tests on 61 crystals, our DFT code and VASP agreed within 0.05 eV on a centre and 1 point on a share nine times in ten, but another choice of orbitals often changes a share by 10 to 60% of itself, and typically moves a centre by 0.1 eV, or by 0.3 for an early metal's d and 0.7 for a metal's p."}, "notes": ["Our DFT code projects the states on free atoms' orbitals, made orthogonal by Löwdin's method, and our own script averages over energy, so counts and shares are approximate.", "A shell's centre is the mean energy of the middle 80% of its filled states, over all its element's atoms, and its marks are the means around their 10% and 90% points. Its count includes its share of the bonds, so a formally empty shell has one too.", "Energies are from the Fermi level, and states are counted down to −17 eV. A shell may have gaps between its marks, so its centre is a mean and needn't be a level. Weight in a distant band can pull a mark far out, and the centre too.", "Densities of states are of both spins, and are converged to about 5%, except beside narrow peaks and in dips. Those at the Fermi level are averaged over about 0.1 eV, so beside a steep edge they take in its tail.", "These states are calculated without spin–orbit coupling, which would split In 5p."], "caution": "Some of these results are doubtful; see the notes after them.", "structure": {"cell": {"a": 4.467, "c": 18.014}, "sites": [["Mg", "2a", 0, 0, 0], ["Mg", "4e", 0, 0, 0.2481], ["Mg", "8g", 0, 0.5, 0.1234], ["In", "2b", 0, 0, 0.5]], "relaxed_in": "r²SCAN", "starting_structure": "a calculated one from the Alexandria database"}, "values": {"filled_shells": {"In 5s": {"electrons_per_atom": 1.7, "centre_eV": -5.62, "lower_mark_eV": -7.7, "upper_mark_eV": -2.1}, "In 5p": {"electrons_per_atom": 3.7, "centre_eV": -2.5, "lower_mark_eV": -5.1, "upper_mark_eV": -0.6}}, "states_at_the_fermi_level_per_eV_per_atom": 0.36, "mean_states_per_eV_per_atom_in_ranges_from_the_fermi_level": {"−1.5 to 0 eV": 0.38, "−0.3 to 0 eV": 0.37, "0 to 0.3 eV": 0.39, "0 to 1.5 eV": 0.41}, "shares_at_the_fermi_level_percent": {"In 5p": 18, "In 5s": 2, "the rest": 80}, "states_at_the_fermi_level_per_eV_per_atom_of_its_element": {"In 5s": 0.047, "In 5p": 0.52}}, "ground_state": {"method": "r²SCAN", "program": "our DFT code", "energy_above_hull_meV_per_atom": 10, "magnetic_order": "none"}, "notes_on_the_results": {"notes": ["Within 1.5 eV of the Fermi level the density of states, per eV and atom and averaged over about 0.1 eV, is highest (0.45) at +1.30 eV. Within 1.5 eV of the Fermi level it is lowest (0.36) at the lower end of that range.", "The rest of the states lies in shells that aren't named, such as most elements' outer s, or in no orbital, as between the atoms. At the Fermi level it is so large that the named shells are a poor description. Most metals' empty p shells aren't projected on, so their neighbours' counts and shares take in part of that weight."]}, "run_times": {"this_property": ["Our DFT code, r²SCAN single point with density of states (8 atoms, 8×8×8 k-mesh, 15×15×15 k-mesh for the density of states): 13 s on 16 vCPUs (AMD EPYC)."]}}